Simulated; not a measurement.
{"formula": "ZnIn2Te2S2", "space_group": "P1", "property": "spin–orbit splittings at the band edges", "method": {"name": "r²SCAN with spin–orbit coupling", "program": "dft", "known_error": "In our tests on 11 semiconductors with no atom heavier than tellurium, r²SCAN's split-off energies were typically 5% under the measured ones (in Carrier and Wei, arXiv:cond-mat/0403409), while its gaps are usually too narrow, and its spin splittings have had only one test against measurement (Sakano et al., arXiv:1205.3005)."}, "notes": ["The bands, and so the gap, were made self-consistent with spin–orbit coupling, with no atom moved.", "Coordinates of k are in the reciprocal axes of the conventional cell.", "The remaining notes are on the crystal's structure and ground state.", "The gap in r²SCAN+rVV10 is typically 20 to 30% too narrow, by our tests."], "caution": "Some of these results are doubtful; see the notes after them.", "values": {"r²SCAN_gap_without_the_coupling_eV": 1.41, "r²SCAN_gap_with_the_coupling_eV": 1.33, "valence_top_at": "near k = (0.01, −0.03, 0.01)", "conduction_bottom_at": "near k = (0, 0, 0.01)", "valence_spin_splitting_meV": 24, "valence_spin_splitting_coefficient_α_eV_Å": 0.53, "conduction_spin_splitting_meV": 12, "conduction_spin_splitting_coefficient_α_eV_Å": 0.6}, "structure": {"cell": {"a": 5.654, "b": 5.936, "c": 7.127, "alpha": 67.29, "beta": 66.62, "gamma": 89.88}, "sites": [["Zn", "1a", 0, 0, 0], ["In", "1a", 0.2737, 0.7733, 0.5093], ["In", "1a", 0.4928, 0.5381, 0.0169], ["Te", "1a", 0.063, 0.1518, 0.2833], ["Te", "1a", 0.8631, 0.3711, 0.7302], ["S", "1a", 0.3731, 0.9038, 0.7688], ["S", "1a", 0.6528, 0.6617, 0.2485]], "relaxed_in": "r²SCAN+rVV10", "starting_structure": "a calculated one from the Open Quantum Materials Database"}, "ground_state": {"method": "r²SCAN+rVV10", "program": "dft", "energy_above_hull_meV_per_atom": 46, "magnetic_order": "none"}, "notes_on_the_results": {"notes": ["Without the coupling, the valence edge at Γ has three levels within 524 meV. With it, the second pair of levels there lies 351 meV lower than the first, and the third 760 meV lower. The closest fit to one threefold level has a split-off energy of 463 meV. That doesn't count as a value, since levels so far apart may be unrelated, and fit by chance.", "Without the coupling, the conduction edge isn't a threefold level that lies clear of the other bands, so it gets no split-off energy.", "Spins at the valence edge: the band's two branches lie 24 meV apart. The edge lies 0.041 Å⁻¹ from Γ, where time reversal makes them meet, and 7.0 meV higher than the band there. Near Γ they part by 2αk, with a linear coefficient α of 0.53 eV Å roughly along [2 −3 −2], 0.18 roughly along [1 −2 3], and next to nothing at right angles to both. The edge's offset is partly in a direction with less splitting, and parts the levels only as 0.025 Å⁻¹ would at the largest α. The spins keep mostly to one axis, along [1 3 −2]. Their component along it makes up 92% of their squared length, with each direction of k weighted by its splitting squared. Rashba's pattern makes up 56% of the spins' squared length, with the same weights.", "Spins at the conduction edge: the band's two branches lie 12 meV apart. The edge lies 0.011 Å⁻¹ from Γ, where time reversal makes them meet, and 3.3 meV lower than the band there. Near Γ they part by 2αk, with a linear coefficient α of 0.60 eV Å roughly along [2 −1 −3], 0.45 roughly along [1 −3 2], and next to nothing at right angles to both. The spins circle round the point at right angles to k, in Rashba's pattern. Their component along any one axis makes up at most 64% of their squared length, with each direction of k weighted by its splitting squared. Rashba's pattern makes up 94% of the spins' squared length, with the same weights."]}, "run_times": {"this_property": ["r²SCAN single point (7 atoms, 4×4×4 k-mesh): 13 s on 4 vCPUs (AMD EPYC).", "r²SCAN single point (7 atoms, 245 k-points): 9 s on 16 vCPUs (AMD EPYC).", "r²SCAN single point with band energies (7 atoms, 4×4×4 k-mesh, bands at 148 k-points): 14 s on 16 vCPUs (AMD EPYC).", "r²SCAN single point with band energies (7 atoms, 4×4×4 k-mesh, bands at 7 k-points): 14 s on 4 vCPUs (AMD EPYC).", "r²SCAN+SOC single point with band energies (7 atoms, 4×4×4 k-mesh, with a search for the band edges over many further k-points): 31 s on 16 vCPUs (AMD EPYC).", "Together these used 16 vCPU-minutes."]}}